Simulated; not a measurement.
{"formula": "Ba3Mn2O8", "space_group": "R-3m", "property": "magnetic ground state among collinear orders", "method": {"name": "r²SCAN+U (U = 1.7 eV on Mn)", "program": "dft", "known_error": "On oxides and halides with a U in our tests, it told rightly whether a magnet has a net moment or is an antiferromagnet in 158 of 184, missed measured ordered moments by 0.3 μB on average, and gave an order to 10 of 11 that really have none."}, "notes": ["The moments are spins alone, and a site's is that within a sphere whose radius is about 0.4 of its atom's shortest bond.", "A label such as O2 counts that element's sites, in the structure's order.", "In our tests on oxides, the gap in r²SCAN with a U missed measured ones by 0.5 eV on average, and was about as often too wide as too narrow."], "caution": "Some of these results are doubtful; see the notes after them.", "structure": {"cell": {"a": 5.718, "c": 21.439}, "sites": [["Ba", "3a", 0, 0, 0], ["Ba", "6c", 0, 0, 0.2069], ["Mn", "6c", 0, 0, 0.4071], ["O", "6c", 0, 0, 0.329], ["O", "18h", 0.1608, 0.8392, 0.5657]], "relaxed_in": "r²SCAN+U (U = 1.7 eV on Mn)", "starting_structure": "a measured one from the Crystallography Open Database"}, "values": {"magnetic_order": "antiferromagnetic", "kind_of_order_is_decided_in_this_method": true, "net_moment_μB_per_formula_unit": 0.0, "site_moments_μB": {"Mn": [1.53, -1.53], "O2": [0.03, -0.03]}, "list_of_orders": [{"order": "spins opposed in all of the Mn–Mn pairs at 3.98 Å and 1/3 at 4.57 Å", "energy_meV_per_magnetic_atom": -1.9}, {"order": "spins opposed in all of the Mn–Mn pairs at 3.98 Å and 2/3 at 4.57 Å", "energy_meV_per_magnetic_atom": -1.9}, {"order": "the ground state's order (spins opposed in all of the Mn–Mn pairs at 3.98 Å and all at 4.57 Å)", "energy_meV_per_magnetic_atom": -1.9}, {"order": "spins opposed in all of the Mn–Mn pairs at 3.98 Å and none at 4.57 Å", "energy_meV_per_magnetic_atom": -1.7}, {"order": "parallel spins", "energy_meV_per_magnetic_atom": 0}]}, "measured": ["Measurements find no magnetic order, down to 20 mK, by heat capacity and torque magnetometry, on single crystals (with a singlet ground state of spin dimers; Samulon et al., arXiv:0803.3830, 2008)."], "ground_state": {"method": "r²SCAN+U", "program": "dft", "energy_above_hull_meV_per_atom": 0}, "notes_on_the_results": {"notes": ["By their coarse meshes of k-points, the list's energies can be several meV off.", "Spins are opposed in all of the Mn–Mn pairs at 3.98 Å and in all at 4.57 Å. The spins form alternating (001) layers, 3.2 to 4.0 Å apart.", "This is the lowest state found from nine collinear starts. The list's distances and energies, per Mn, are from rougher runs with fewer k-points, on the structure relaxed from parallel spins. With the full k-points, and relaxed only where that promised a gain, this state lies 1.9 meV per Mn below parallel spins. The list leaves out further states, from −0.8 up.", "The electrons with a U may settle in several states, and this is the lowest that a search found in this cell."]}}